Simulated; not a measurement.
{"formula": "C10H12N2O2", "space_group": "P-1", "property": "refractive index and optical absorption", "method": {"name": "r²SCAN+rVV10 by independent particles, moved to HSE06's gap, without excitons, local fields, phonons or spin–orbit coupling", "program": "dft", "known_error": "In our tests on three crystals of molecules or rare-gas atoms the refractive index was 6 to 9% too high, partly because their relaxed cells are denser than the measured ones."}, "notes": ["Local fields, which are strong in a molecule or a molecular ion, would lower the index most along its bonds, and can halve the birefringence, though they hardly changed a carbonate's.", "The onsets rest on HSE06's gap, which is too narrow in such crystals, and leave out excitons, which lower a real edge and so take back much of that error, or reverse it. In our two tests, that gap lay 0.3 and 0.4 eV above the measured edge of absorption.", "The remaining notes are on the crystal's structure and ground state.", "In a crystal of molecules, the gap in r²SCAN+rVV10 was typically 35 to 45% narrower than by G₀W₀ in our tests."], "structure": {"cell": {"a": 5.254, "b": 7.996, "c": 11.089, "alpha": 78.23, "beta": 77.26, "gamma": 90.31}, "sites": [["C", "2i", 0.0307, 0.2768, 0.3428], ["C", "2i", 0.1342, 0.7071, 0.2845], ["C", "2i", 0.2586, 0.1973, 0.2831], ["C", "2i", 0.2724, 0.3728, 0.9498], ["C", "2i", 0.3063, 0.6331, 0.3707], ["C", "2i", 0.2972, 0.9495, 0.8344], ["C", "2i", 0.3408, 0.2314, 0.1499], ["C", "2i", 0.3774, 0.9864, 0.7032], ["C", "2i", 0.4019, 0.0865, 0.354], ["C", "2i", 0.4378, 0.8426, 0.9081], ["H", "2i", 0.072, 0.3247, 0.6718], ["H", "2i", 0.0941, 0.6583, 0.7167], ["H", "2i", 0.1884, 0.6573, 0.1986], ["H", "2i", 0.1311, 0.4579, 0.9157], ["H", "2i", 0.1219, 1.0032, 0.8803], ["H", "2i", 0.1629, 0.8466, 0.2616], ["H", "2i", 0.2691, 0.2546, 0.9152], ["H", "2i", 0.2692, 0.072, 0.6466], ["H", "2i", 0.3476, 0.5864, 0.5541], ["H", "2i", 0.3323, 0.0572, 0.4557], ["H", "2i", 0.374, 0.8167, 1.01], ["H", "2i", 0.467, 0.4356, 0.9151], ["O", "2i", 0.1976, 0.3403, 0.0848], ["O", "2i", 0.5057, 0.5584, 0.3342], ["N", "2i", 0.0203, 0.7277, 0.5374], ["N", "2i", 0.2398, 0.6496, 0.4927]], "relaxed_in": "r²SCAN+rVV10", "starting_structure": "a measured one from the Crystallography Open Database"}, "values": {"refractive_index_at_long_wavelengths": 1.82, "electronic_permittivity": 3.39, "refractive_index_at_589_nm": 1.91, "refractive_index_at_589_nm_by_polarisation": {"at 38° from b": 1.53, "at 45° from c": 1.87, "at 48° from c": 2.32}, "birefringence_at_long_wavelengths": 0.623, "birefringence_at_589_nm": 0.793, "abbe_number": 11, "onset_of_direct_absorption_at_1_per_μm_eV": 3.57, "onset_above_band_gap_eV": 0.01, "onset_of_direct_absorption_at_10_per_μm_eV": 3.61, "direct_absorption_at_589_nm_per_μm": 0, "efficiency_of_an_ideal_solar_cell_0.5_μm_thick_by_direct_absorption_percent": 1.0}, "ground_state": {"method": "r²SCAN+rVV10", "program": "dft", "energy_above_hull_meV_per_atom": 220, "magnetic_order": "none"}, "notes_on_the_results": {"notes": ["Every transition is moved up by 0.78 eV, which makes the least direct gap 3.57 eV, as in HSE06. That is also its band gap, to within 0.02 eV.", "The transition across r²SCAN+rVV10's least direct gap, at Γ, is allowed: its Kane energy 2|p|²/m is 1.97 eV, as a mean over polarisations.", "Some polarisation reaches 1 per μm at 3.57 eV, and at 3.69 eV all of them do, a spread of 0.12 eV. The first polarisation lies at 34° from c and the last at 35° from b, 89° apart.", "Up to 11 eV, the mean ε₂, smoothed by 0.1 eV, has 6 peaks, of which the lowest in energy and the most prominent are 7.1 at 3.8 eV, 2.2 at 5.3 eV, 2.4 at 5.9 eV and 1.8 at 7.0 eV.", "The mean indices, the absorption, its onsets and the efficiency are from n and k averaged over the three principal polarisations, whose permittivities are the eigenvalues of the complex tensor. The electronic permittivity is the mean of those eigenvalues in the static limit, and so needn't be the mean index squared.", "At photon energies where a polarisation has a negative ε₁ and an ε₂ under 0.05, it reflects light and hardly absorbs it, so its k counts as zero in the absorption, the onsets and the efficiency.", "The remaining notes are on the crystal's structure and ground state.", "Its volume ends 9% smaller than in the measured structure from which it began. The calculation leaves out thermal and zero-point expansion."]}, "run_times": {"this_property": ["HSE06 single point with band energies (52 atoms, 30 k-points, bands at 6 k-points): 21 s on 32 vCPUs (AMD EPYC).", "r²SCAN+rVV10 single point with independent-particle optics (52 atoms, 54 k-points, 190 bands, k·p interpolation between the k-points): 42 s on 16 vCPUs (AMD EPYC).", "r²SCAN+rVV10 single point with independent-particle optics (52 atoms, 54 k-points, 1 k-point for the optics, 70 empty bands): 25 s on 16 vCPUs (AMD EPYC).", "Together these used 29 vCPU-minutes."]}}